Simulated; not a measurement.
{"formula": "SrLaCuGaO5", "space_group": "Cc", "property": "Bader charges", "method": {"name": "r²SCAN+U (U = 3 eV on Cu), with Bader's analysis of the density", "program": "our DFT code", "known_error": "In our tests on over 100 crystals, our DFT code's and VASP's mean charges of an element differed by 0.01 e in the median, and by about 0.3 e at most, in perchlorates, where our DFT code's match a calculation with all the electrons."}, "notes": ["Sites are numbered by element in the order of the structure's list, and are given only where an element's atoms differ by 0.05 e or more.", "A Bader charge is not an oxidation state: in a salt it's usually smaller, and in an alloy it also counts how the atoms share the space.", "Our own script averages the atoms' charges, and gives any maximum of the density on a bond between two like atoms of a non-metal or metalloid to those atoms.", "The remaining notes are on the crystal's structure and ground state.", "In our tests on ten oxides and oxychlorides of divalent Cu, the gap in r²SCAN with a U missed measured ones by 0.4 eV on average, and was from 1.0 too narrow to 0.4 too wide.", "r²SCAN+U can choose the wrong magnetic order, or give one to a crystal that really has none."], "structure": {"cell": {"a": 17.327, "b": 5.557, "c": 5.352, "beta": 107.68}, "sites": [["Sr", "4a", 0, 0.2343, 0], ["La", "4a", 0.2144, 0.267, 0.2107], ["Cu", "4a", 0.1062, 0.2482, 0.6058], ["Ga", "4a", 0.3614, 0.1829, 0.822], ["O", "4a", 0.1111, 0.4947, 0.3562], ["O", "4a", 0.1222, 0.001, 0.8731], ["O", "4a", 0.2633, 0.318, 0.7993], ["O", "4a", 0.3544, 0.1266, 0.4642], ["O", "4a", 0.4621, 0.2948, 0.9829]], "relaxed_in": "r²SCAN+U (U = 3 eV on Cu)", "starting_structure": "a calculated one from the Materials Project"}, "values": {"mean_charges_e": {"Sr": 1.62, "La": 2.15, "Cu": 1.14, "Ga": 1.85, "O": -1.35}, "charges_of_unlike_sites_e": {"O1": -1.3, "O2": -1.3, "O3": -1.37, "O4": -1.39, "O5": -1.4}, "mean_basin_volumes_Å3": {"Sr": 16.5, "La": 18.0, "Cu": 8.9, "Ga": 9.4, "O": 14.0}}, "ground_state": {"method": "r²SCAN+U", "program": "our DFT code", "energy_above_hull_meV_per_atom": 3, "magnetic_order": "antiferromagnetic"}, "run_times": {"this_property": ["Our DFT code, r²SCAN+U single point with Bader charges (18 atoms, 147 k-points, spin-polarised): 78 s on 16 vCPUs (AMD EPYC)."]}}